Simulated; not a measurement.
{"formula": "Au2SnBi", "space_group": "R-3m", "property": "Mössbauer parameters", "of": {"nucleus": "119Sn"}, "method": {"name": "r²SCAN", "program": "dft", "known_error": "In our tests its isomer shifts missed 27 measured ones by 0.12 mm/s on average, and its splittings were typically a quarter off, and too large for tin(II)."}, "notes": ["The parameters are for atoms at rest. Velocities are for the γ ray of 23.87 keV. The splitting has the sign of eQVzz, for the excited level's tabulated quadrupole moment Q of −132 mb (Stone, IAEA, INDC(NDS)-0833, 2021).", "The isomer shift is against CaSnO₃ or SnO₂, from the density at the nucleus by a straight line that is fitted to the measured shifts of 27 sites. How well it ranks similar crystals hasn't been tested.", "Spin–orbit coupling is left out, which can move the gradients at and beside Au, Sn and Bi. In our tests it moved some heavy elements' by next to nothing, and Bi's in Bi₂Se₃ by over half."], "values": {"sites": {"Sn": {"isomer_shift_mm_per_s": 2.32, "quadrupole_splitting_mm_per_s": -0.36, "Vzz_1e21_V_per_m2": 4.29, "asymmetry": 0, "Vzz_axis": "along c"}}}, "structure": {"cell": {"a": 4.114, "c": 19.795}, "sites": [["Au", "6c", 0, 0, 0.2561], ["Sn", "3a", 0, 0, 0], ["Bi", "3b", 0, 0, 0.5]], "relaxed_in": "r²SCAN", "starting_structure": "a calculated one from the Alexandria database"}, "ground_state": {"method": "r²SCAN", "program": "dft", "energy_above_hull_meV_per_atom": 37, "magnetic_order": "none"}, "notes_on_the_results": {"notes": ["By Löwdin's projections, Sn's valence shell holds 1.73 s and 2.65 p electrons, of which the p orbital along the axis of Vzz holds 0.85 electrons, and the two across it 0.90 each on average. These counts move charge from anions to cations, so they compare only between sites with like neighbours, and to about 0.03 electron. In our tests an imbalance of under 0.2 electron followed the gradient poorly. In a few test crystals an s electron was worth about +3.6 mm/s of shift, and a p electron −0.4.", "The remaining notes are on the crystal's structure and ground state.", "Another structure of this formula, one from Alexandria in space group Pmmn, lies 37 meV per atom below the crystal."]}, "run_times": {"this_property": ["r²SCAN single point with electric field gradients (4 atoms, 10,976 k-points): 26 s on 16 vCPUs (Intel Xeon).", "r²SCAN single point with electric field gradients (4 atoms, 4,000 k-points): 38 s on 4 vCPUs (Intel Xeon).", "r²SCAN single point (4 atoms, 2,048 k-points): 32 s on 4 vCPUs (Intel Xeon).", "Together these used 12 vCPU-minutes."]}}